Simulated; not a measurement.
{"material": "amorphous SiO₂/largely crystalline HfO₂ with an oxide layer of 75% Al and 25% Sc", "family": "dipole layers between amorphous silica and largely crystalline hafnia", "design": {"dopant": "Sc", "codopant": "Al", "share": 75}, "added_cations_1e14_per_cm2": {"Al": 5.44, "Sc": 1.81}, "method": "Learned potentials made this structure. NEP89 quenched the two films, and PET-MAD relaxed them, and then, with every mass set to 25 u, melted the middle of the stack at 5000 K, held it at 3200 K for 4.5 ps, cooled it to 1400 K in 9 ps and then to 100 K, and relaxed it. r²SCAN at 500 eV (PAW, Γ point, dipole correction) then relaxed it for up to 12 steps, towards 0.12 eV/Å. Atoms tagged 0 stayed where the potentials put them, and those tagged 2 moved as one body. The undoped stacks' and crystalline oxides' values were calculated beforehand in the DFT code, with the same PAW files. A threshold shift is the vacuum step of a blank, which is the same stack with a layer of HfO₂, less this stack's.", "check_against_measurements": "This method missed its check: for six elements, differences between mean shifts were 0.32 V off, where 0.25 was allowed and predicting no change gives 0.44. That supports a large change's direction, and not its size. The other quantities are unchecked. Measured with Al alone, in other stacks: +40 mV for each 10¹⁴/cm² (Suarez-Segovia et al., IEEE Electron Device Letters), and +0.12 V for 0.56 nm of its oxide (Zheng et al., IEEE Transactions on Electron Devices, 2022). Measured with Sc alone, in other stacks: −0.05 V for a whole film of its oxide, with fixed charge taken out (Adachi et al., ECS Transactions 11(4), 157, 2007).", "limits": "There is no silicon channel, gate metal or fixed charge, and the layer was put at the interface by hand. The potentials have no explicit long-range electrostatics. PET-MAD's energies favour large dipoles more than r²SCAN's do, so it probably exaggerates differences between layers. The slab's free faces can set its gap. The melt's height is fixed by an assumed volume for each oxide, which the added thickness mostly repeats.", "note": "This is one small glass. Its step scatters from glass to glass by 0.6 to 1.2 V, depending on the layer, so only the mean of many is a prediction. A state's shares are as the DFT code divides it among the atoms, and another division would give other shares.", "zero_of_the_shifts": "The blank only adds HfO₂ to HfO₂, which should shift nothing, yet its vacuum step lies 0.26 ± 0.05 V from that of the stack with no layer, for an unknown cause. So the zero of these shifts is unsure by about that much, and those from the blank were mostly more negative than the measured ones.", "threshold_shift_of_all_cells_V": {"mean": 0.098, "standard_error": 0.076, "cells": 128, "mean_from_the_stack_with_no_layer": 0.363}, "r2SCAN": {"vacuum_step_hafnia_less_silica_eV": -0.451, "slab_gap_eV": 3.094, "highest_filled_state_shares": {"O": 0.94, "Si": 0.0, "Hf": 0.03, "Sc": 0.01, "Al": 0.02}, "lowest_empty_state_shares": {"O": 0.15, "Si": 0.0, "Hf": 0.0, "Sc": 0.82, "Al": 0.03}, "threshold_shift_V": -0.779, "largest_force_left_eV_per_angstrom": 0.107, "dopants": {"Al": {"effective_coordination_number": 3.82, "oxygen_bond_angstrom": 1.759, "share_of_its_oxygens_on_Si": 0.39, "share_of_its_oxygens_on_Hf": 0.39}, "Sc": {"effective_coordination_number": 4.19, "oxygen_bond_angstrom": 2.044, "share_of_its_oxygens_on_Si": 0.11, "share_of_its_oxygens_on_Hf": 0.56}}, "Si_O_Si_bridges": 42, "oxygens_on_one_Si": 12, "O_O_bonds": 0}, "structure_from_the_learned_potentials": {"cell_angstrom": [10.5, 10.5, 29.0], "elements": "O Si O O Si Si O O O O O Si O Si O Si O O Si O O O O Si Si O Si O Si O Si O O O Si Si O O Si O O O Si O Si O Si Si Si O O O Si Si O O O Si O O O O O O O Si O O O O O O O O O Hf Hf O O O O O O O O Hf O O O O O O O Hf O O O O O O Hf Hf O O O O Hf O Hf Hf O O O Hf Hf O O O O Hf O O O Hf O Hf O O O Hf Hf Hf O Hf O Hf O Hf Hf Hf Hf O O Hf Sc O Al Al O O O O O O O Sc O O Al Al Al Al O O", "tags": "10000011001001100010110110111100101010111001000100110000111000100000101021221112222212211222121221111221111112211112122111212222222222111122111111111111111111111111", "positions_angstrom": [[8.552, 9.336, 9.87], [5.124, 1.172, 6.455], [5.323, 3.706, 8.793], [8.865, 1.651, 6.158], [7.66, 2.62, 6.677], [10.136, 1.412, 7.128], [8.488, 6.412, 14.919], [4.068, 0.441, 10.553], [8.237, 4.099, 6.425], [4.528, 6.225, 8.799], [10.082, 9.286, 11.951], [8.641, 9.618, 8.285], [7.549, 8.554, 5.434], [1.684, 0.548, 14.618], [2.788, 2.768, 12.172], [0.167, 6.698, 8.819], [8.772, 8.165, 7.583], [3.753, 8.69, 9.26], [3.021, 10.082, 9.67], [9.89, 0.076, 8.007], [9.731, 3.574, 10.665], [3.242, 1.224, 14.63], [0.75, 8.021, 8.023], [6.316, 8.32, 11.395], [0.654, 10.483, 11.607], [2.434, 0.303, 8.319], [9.207, 8.356, 10.978], [7.866, 7.774, 11.903], [2.3, 3.754, 11.042], [3.519, 4.604, 10.37], [5.025, 7.752, 8.844], [9.002, 6.321, 5.615], [6.228, 1.81, 10.504], [10.246, 2.674, 8.157], [7.222, 3.022, 16.184], [6.013, 2.256, 8.99], [1.168, 0.5, 13.064], [3.163, 4.462, 7.396], [0.079, 2.516, 9.786], [1.258, 4.867, 11.641], [6.304, 9.901, 11.603], [3.552, 1.296, 6.075], [1.809, 5.321, 7.094], [4.268, 6.341, 14.868], [9.44, 5.14, 6.643], [1.423, 5.681, 8.647], [2.34, 0.419, 6.709], [10.222, 4.357, 12.03], [8.935, 7.883, 5.975], [7.305, 10.165, 7.561], [1.809, 9.783, 10.705], [10.436, 3.401, 13.31], [4.047, 4.688, 8.788], [1.264, 8.144, 6.474], [5.156, 1.198, 8.093], [0.493, 4.634, 6.373], [6.275, 7.907, 9.839], [5.41, 0.741, 11.42], [10.467, 1.11, 10.636], [9.471, 5.82, 8.121], [0.996, 1.225, 6.303], [10.416, 8.448, 5.57], [6.334, 5.645, 13.363], [2.024, 6.709, 6.227], [6.22, 2.295, 5.965], [6.49, 9.203, 6.512], [7.465, 2.416, 8.281], [5.609, 8.139, 7.368], [10.103, 7.209, 10.255], [2.268, 9.375, 6.187], [1.652, 2.916, 9.824], [5.518, 10.246, 5.778], [4.353, 5.049, 23.516], [10.498, 3.201, 17.714], [6.838, 10.298, 21.749], [8.313, 3.299, 23.136], [9.314, 6.806, 19.47], [0.195, 4.98, 19.843], [8.061, 5.027, 19.55], [1.588, 3.295, 21.75], [4.356, 8.547, 23.513], [6.835, 3.3, 21.753], [9.56, 3.307, 21.548], [4.356, 1.548, 23.513], [2.869, 1.628, 19.699], [5.723, 5.049, 22.043], [4.313, 10.3, 21.556], [1.067, 4.789, 15.835], [6.384, 4.452, 16.138], [1.588, 6.795, 21.752], [1.913, 1.543, 23.563], [9.608, 1.551, 23.502], [4.463, 3.975, 13.881], [0.474, 5.046, 22.035], [2.217, 7.417, 16.997], [7.167, 8.55, 23.564], [1.912, 5.043, 23.565], [8.243, 1.636, 19.768], [2.53, 3.359, 17.848], [5.363, 3.318, 18.277], [10.426, 3.335, 15.26], [0.478, 8.544, 22.033], [4.309, 6.801, 21.558], [8.436, 3.018, 15.192], [5.33, 5.245, 19.91], [6.24, 1.712, 16.225], [6.742, 1.452, 18.478], [0.576, 10.25, 17.961], [3.813, 3.508, 19.45], [0.478, 1.545, 22.032], [7.168, 1.548, 23.563], [5.466, 8.522, 19.881], [7.972, 10.351, 18.012], [9.522, 10.14, 19.375], [4.52, 0.305, 16.141], [1.913, 8.547, 23.564], [0.122, 8.403, 19.894], [6.837, 6.798, 21.754], [1.59, 10.296, 21.747], [1.447, 1.614, 18.146], [5.453, 10.335, 17.958], [2.804, 5.375, 19.255], [9.606, 5.051, 23.509], [9.32, 3.329, 19.422], [9.608, 8.547, 23.504], [8.314, 6.797, 23.137], [4.308, 3.304, 21.558], [9.561, 6.8, 21.548], [7.166, 5.048, 23.566], [3.058, 3.294, 23.142], [8.314, 10.297, 23.134], [5.725, 1.548, 22.042], [9.564, 10.299, 21.548], [3.06, 10.295, 23.14], [8.187, 8.488, 19.677], [6.48, 5.118, 18.277], [0.228, 1.588, 19.821], [3.916, 7.058, 19.495], [3.06, 6.794, 23.142], [5.726, 8.549, 22.041], [3.982, 10.397, 19.452], [7.788, 3.206, 17.736], [7.622, 6.865, 17.66], [1.276, 5.053, 17.81], [6.783, 8.67, 18.319], [9.865, 8.432, 16.509], [3.918, 2.398, 13.402], [1.011, 8.854, 16.776], [2.922, 8.734, 19.453], [0.881, 1.615, 15.575], [10.033, 6.098, 17.665], [4.589, 8.935, 15.822], [5.177, 1.348, 12.862], [5.466, 1.391, 19.992], [4.908, 6.747, 17.685], [4.403, 5.975, 12.804], [5.063, 7.608, 12.087], [1.74, 9.64, 15.346], [9.023, 6.963, 16.44], [5.473, 5.032, 14.823], [3.864, 7.389, 16.279], [8.004, 6.251, 13.306], [3.111, 0.512, 17.46], [9.178, 5.507, 12.32]]}, "structure_after_r2SCAN": {"cell_angstrom": [10.5, 10.5, 29.0], "elements": "O Si O O Si Si O O O O O Si O Si O Si O O Si O O O O Si Si O Si O Si O Si O O O Si Si O O Si O O O Si O Si O Si Si Si O O O Si Si O O O Si O O O O O O O Si O O O O O O O O O Hf Hf O O O O O O O O Hf O O O O O O O Hf O O O O O O Hf Hf O O O O Hf O Hf Hf O O O Hf Hf O O O O Hf O O O Hf O Hf O O O Hf Hf Hf O Hf O Hf O Hf Hf Hf Hf O O Hf Sc O Al Al O O O O O O O Sc O O Al Al Al Al O O", "tags": "10000011001001100010110110111100101010111001000100110000111000100000101021221112222212211222121221111221111112211112122111212222222222111122111111111111111111111111", "positions_angstrom": [[8.536, 9.342, 9.862], [5.124, 1.172, 6.455], [5.323, 3.706, 8.793], [8.865, 1.651, 6.158], [7.66, 2.62, 6.677], [10.136, 1.412, 7.128], [8.317, 6.47, 14.762], [4.085, 0.428, 10.547], [8.237, 4.099, 6.425], [4.528, 6.225, 8.799], [10.07, 9.296, 11.918], [8.641, 9.618, 8.285], [7.549, 8.554, 5.434], [1.622, 0.588, 14.52], [2.76, 2.701, 12.068], [0.167, 6.698, 8.819], [8.772, 8.165, 7.583], [3.753, 8.69, 9.26], [3.025, 10.084, 9.668], [9.89, 0.076, 8.007], [9.733, 3.614, 10.604], [3.157, 1.278, 14.516], [0.75, 8.021, 8.023], [6.296, 8.348, 11.377], [0.622, 10.501, 11.551], [2.434, 0.303, 8.319], [9.192, 8.36, 10.963], [7.842, 7.779, 11.864], [2.286, 3.755, 11.005], [3.52, 4.622, 10.368], [5.025, 7.752, 8.844], [9.002, 6.321, 5.615], [6.232, 1.812, 10.499], [10.246, 2.674, 8.157], [7.116, 3.053, 15.961], [6.013, 2.256, 8.99], [1.104, 0.569, 12.978], [3.163, 4.462, 7.396], [0.079, 2.534, 9.765], [1.268, 4.884, 11.605], [6.343, 9.924, 11.592], [3.552, 1.296, 6.075], [1.809, 5.321, 7.094], [4.219, 6.384, 14.646], [9.44, 5.14, 6.643], [1.423, 5.681, 8.647], [2.34, 0.419, 6.709], [10.224, 4.374, 11.977], [8.935, 7.883, 5.975], [7.305, 10.165, 7.561], [1.797, 9.793, 10.682], [10.423, 3.368, 13.207], [4.047, 4.688, 8.788], [1.264, 8.144, 6.474], [5.156, 1.198, 8.093], [0.493, 4.634, 6.373], [6.278, 7.915, 9.826], [5.42, 0.744, 11.419], [10.446, 1.12, 10.574], [9.471, 5.82, 8.121], [0.996, 1.225, 6.303], [10.416, 8.448, 5.57], [6.272, 5.637, 13.102], [2.024, 6.709, 6.227], [6.22, 2.295, 5.965], [6.49, 9.203, 6.512], [7.465, 2.416, 8.281], [5.609, 8.139, 7.368], [10.099, 7.222, 10.243], [2.268, 9.375, 6.187], [1.649, 2.947, 9.764], [5.518, 10.246, 5.778], [4.126, 5.083, 23.274], [10.356, 3.241, 17.473], [6.61, 10.331, 21.507], [8.085, 3.332, 22.894], [9.123, 6.847, 19.233], [0.01, 4.991, 19.615], [7.882, 5.06, 19.309], [1.36, 3.328, 21.508], [4.128, 8.58, 23.271], [6.607, 3.333, 21.511], [9.332, 3.34, 21.306], [4.128, 1.582, 23.271], [2.65, 1.628, 19.479], [5.495, 5.083, 21.801], [4.085, 10.334, 21.314], [0.95, 4.833, 15.635], [6.313, 4.503, 15.924], [1.36, 6.828, 21.51], [1.686, 1.576, 23.321], [9.38, 1.584, 23.26], [4.399, 4.018, 13.708], [0.247, 5.079, 21.793], [2.168, 7.46, 16.799], [6.94, 8.583, 23.322], [1.685, 5.076, 23.323], [8.001, 1.711, 19.605], [2.399, 3.36, 17.613], [5.241, 3.365, 18.015], [10.33, 3.337, 15.164], [0.25, 8.578, 21.791], [4.082, 6.834, 21.316], [8.336, 3.069, 14.969], [5.152, 5.264, 19.671], [6.124, 1.752, 15.986], [6.577, 1.514, 18.28], [0.472, 10.254, 17.763], [3.685, 3.481, 19.206], [0.25, 1.578, 21.79], [6.941, 1.581, 23.321], [5.267, 8.55, 19.636], [7.841, 10.416, 17.795], [9.369, 10.17, 19.14], [4.449, 0.315, 15.956], [1.686, 8.58, 23.322], [-0.061, 8.425, 19.644], [6.609, 6.831, 21.512], [1.363, 10.329, 21.505], [1.296, 1.626, 17.909], [5.325, 10.375, 17.763], [2.655, 5.374, 19.029], [9.379, 5.084, 23.267], [9.141, 3.357, 19.193], [9.38, 8.58, 23.262], [8.086, 6.83, 22.895], [4.08, 3.337, 21.316], [9.333, 6.833, 21.306], [6.938, 5.081, 23.324], [2.831, 3.328, 22.9], [8.086, 10.33, 22.892], [5.497, 1.581, 21.8], [9.336, 10.332, 21.306], [2.832, 10.328, 22.897], [8.003, 8.541, 19.47], [6.315, 5.18, 18.049], [0.0, 1.616, 19.554], [3.736, 7.078, 19.25], [2.832, 6.828, 22.9], [5.498, 8.582, 21.799], [3.792, 10.41, 19.221], [7.682, 3.198, 17.505], [7.521, 6.933, 17.462], [1.135, 5.057, 17.621], [6.633, 8.723, 18.103], [9.797, 8.467, 16.278], [3.882, 2.42, 13.321], [0.939, 8.868, 16.601], [2.735, 8.753, 19.219], [0.802, 1.618, 15.494], [9.913, 6.135, 17.453], [4.545, 8.953, 15.605], [5.166, 1.358, 12.853], [5.21, 1.5, 19.737], [4.809, 6.761, 17.458], [4.301, 6.004, 12.606], [4.998, 7.689, 12.03], [1.692, 9.654, 15.181], [8.923, 7.021, 16.247], [5.436, 5.086, 14.596], [3.797, 7.419, 16.056], [7.932, 6.245, 13.143], [2.997, 0.529, 17.24], [9.205, 5.547, 12.251]]}, "run_times": ["melt and quench of 2 cells with the learned potential PET-MAD, 64 runs (164 atoms): 2,439 to 7,395 s each on 4 vCPUs (AMD EPYC, Intel Xeon).", "r²SCAN relaxation, 128 runs (164 atoms): 96 to 941 s each on 16 vCPUs (AMD EPYC, Intel Xeon).", "HSE06 single point, 4 runs (164 atoms): 360 to 808 s each on 16 vCPUs (AMD EPYC, Intel Xeon)."]}